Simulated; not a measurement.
{"formula": "ZnP2", "space_group": "P2_1/c", "property": "point defect", "of": {"defect": "C on P's site", "site": ["P", "4e", 0.0766, 0.744, 0.8948]}, "method": {"name": "r²SCAN supercell at one k-point, searched from several starting structures in PBEsol, corrected for its size, and set against HSE06's band edges, with the energies of the states that are stable or nearly so from a larger supercell of 96 atoms", "program": "VASP 6.6.1, with our DFT code for the band edges and the permittivity, and pydefect 0.10.1 for the correction", "known_error": "Twenty-four acceptors' levels were 0.26 eV from measured ones on average, and mostly too deep; formation energies were 0.5 eV off for Schottky and Frenkel pairs, nearly all in halides, and a like calculation of neutral oxygen vacancies was 0.8 eV off; those tests had no larger supercell, with which 21 acceptors' error fell from 0.22 to 0.16 eV."}, "caution": "Some of these results are doubtful; see the notes after them.", "structure": {"cell": {"a": 8.811, "b": 7.264, "c": 7.533, "beta": 102.34}, "sites": [["Zn", "4e", 0.082, 0.2471, 0.3945], ["Zn", "4e", 0.3923, 0.5962, 0.2243], ["P", "4e", 0.0766, 0.744, 0.8948], ["P", "4e", 0.2351, 0.5191, 0.44], ["P", "4e", 0.242, 0.5157, 0.9282], ["P", "4e", 0.3756, 0.573, 0.7165]], "relaxed_in": "r²SCAN", "starting_structure": "a calculated one from the Materials Project"}, "values": {"host_band_gap_eV": 1.45, "stable_charges": [0, -1], "transition_levels": [{"charges": "0/-1", "above_valence_band_eV": 0.25, "below_conduction_band_eV": 1.2, "kind": "probably a shallow acceptor"}], "formation_energy_with_fermi_level_at_valence_band_top_eV": {"0": 2.01, "-1": 2.26}, "formation_energy_with_fermi_level_in_mid_gap_eV": 1.54, "growth_for_these_energies": {"favours_the_defect": "most", "chemical_potentials_from_elements_at_0_K_eV": {"C": 0.0, "P": -0.4}, "in_equilibrium_with": ["elemental C", "solid Zn₃P₂ from the Materials Project"]}, "unpaired_electrons": {"0": 1, "-1": 0}}, "ground_state": {"method": "r²SCAN", "program": "our DFT code", "energy_above_hull_meV_per_atom": 0, "magnetic_order": "none"}, "notes_on_the_results": {"notes": ["Charges from +1 to −1 were calculated, in a supercell of 48 atoms whose images lie 10.3 Å apart. There, at one mean-value k-point, away from Γ, VASP relaxed 30 defect structures with PBEsol, and then, with r²SCAN, the best at each charge that the defect held. A relaxation stops, often at its first step in the second functional, once it is predicted to gain under 4 meV more in the first or 8 meV in the second, and that gain is counted. One that runs out of steps may have up to 50 meV left. The size correction (after Kumagai and Oba) uses a static permittivity of 9.7 to 10.9 by axis. Each of three sites of P had its own search through the charges. The numbers here are for the site P1, on which the defect costs least in r²SCAN, to within 0.05 eV, at a charge of 0. Of the four sites that P has, only three were calculated.", "Aligned by the mean electrostatic potential, HSE06's valence-band top lies 0.29 eV below r²SCAN's, and its conduction-band bottom 0.17 eV above r²SCAN's, whose gap is 0.98 eV with the supercell's settings. Unless it is said below, a deep level stays put while those edges move, so its depth changes by that edge's shift.", "With r²SCAN, VASP also relaxed the states that are stable or nearly so in a larger supercell, of 96 atoms whose images lie 12.6 Å apart, and corrected them likewise. That changed their energies by −0.19 eV at +1, −0.07 eV at 0 and −0.03 eV at −1. The results include those changes, while the structures, the relaxation that follows a capture and any other state's energy are the first cell's. Counting from the valence-band top, the first cell alone gave (0/−1) at 0.22 eV.", "At a charge of 0 the hole has a wide orbital made of the band's own states, so that hole's energy is counted from the valence-band top, and moves with it from r²SCAN to HSE06.", "At a charge of −1, it has 2 P at 1.83 Å and 2 Zn at 2.05 Å, where P had 2 P at 2.19 Å and 2 Zn at 2.33 Å. At a charge of 0, with one unpaired electron and 36% of the atoms' spin on one C and two P, it has 2 P at 1.83 Å and 2 Zn at 2.07 Å, where P had 2 P at 2.19 Å and 2 Zn at 2.33 Å.", "The following capture's numbers are only for information, and aren't settled, since a carrier has a wide orbital, which so small a cell confines. At a charge of 0 the defect can capture an electron from the conduction-band bottom, which frees 1.20 eV. The atoms then move, by 0.8 amu^½ Å in mass-weighted distance, and give 0.07 eV to phonons, so the emission peaks at 1.13 eV. They relax too little within the cell for the phonons' energy to be told from noise, but by a classical estimate the band is 0.14 eV wide at half its height at 300 K. As it came, that energy is 49 meV, for a Huang–Rhys factor of 1.3, which is only for information. The two states' parabolas cross 4.9 eV up, which is the classical barrier to capture without light. Any error in HSE06's gap passes into these energies.", "The levels on the other sites are only for information, and are from r²SCAN's energies in the first supercell, counted from HSE06's valence-band top. On P3 it costs 0.34 eV more in mid-gap, and has (0/−1) at 0.22 eV. On P4 it costs 0.40 eV more in mid-gap, and has (0/−1) shallow, about 0.057 eV from the valence-band top by a hydrogen-like model.", "With the Fermi level at the valence-band top, the formation energy is 2.04 eV at a charge of +1. By these runs that charge is never stable, and in a larger cell the defect may not keep it.", "The level (0/−1) is probably shallow, since nearly all of its depth is the correction for the cell's size. Only the nearest neighbours are listed, so longer bonds may be left out. An element's sites are numbered in the order in which the structure lists them.", "Another form of this crystal is 1 meV per atom lower, so this one may be unstable to a distortion that this supercell can't hold.", "The remaining notes are on the crystal's structure and ground state.", "At its size, the gap in r²SCAN is typically 20 to 40% too narrow, by our tests, and can be under half the real one."]}, "run_times": {"this_property": ["Our DFT code, r²SCAN single point (24 atoms, 24 k-points): 12 s on 4 vCPUs (AMD EPYC).", "Our DFT code, HSE06 single point with band energies (24 atoms, 36 k-points, bands at 2 k-points): 2.0 min on 32 vCPUs (AMD EPYC).", "Our DFT code, r²SCAN single point with band energies (24 atoms, 40 k-points, bands at 4 k-points): 10 s on 16 vCPUs (AMD EPYC).", "Our DFT code, r²SCAN DFPT Γ-point phonons, permittivity and Born charges with their ground state (24 atoms, 54 k-points, 250-point k-mesh for the density and further k-points of its own for the field's response): 8.6 min on 16 vCPUs (AMD EPYC).", "pydefect, finite-size charge corrections, 33 runs: 2 to 4 s each on 4 vCPUs, summing to 79 s.", "Its runs, timed or not, include those on the perfect crystal, and any on an element, but not those behind its hull of competing phases."]}}